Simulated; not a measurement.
{"formula": "MgCu3", "space_group": "Pm-3m", "property": "optical response and colour of a metal", "method": {"name": "r²SCAN", "program": "dft", "known_error": "In our tests on 21 metals, its reflectance near 633 nm missed the measured one by 4 percentage points in the median, but by 19 to 28 in copper, TiN and AuAl₂, and in an earlier test by 38 in VN."}, "notes": ["The spectrum is that of independent particles, without local fields or spin–orbit coupling. The free electrons' damping isn't calculated, but taken as 0.1 eV. The transitions between bands are smeared by 0.1 eV, and their lifetimes, which would smooth peaks and dips, are left out.", "A reflectance is a flat surface's at normal incidence, and the colour is that of its mirror reflection in daylight. They and ε are means over polarisations. The film is free-standing and has that mean ε, and the sunlight is AM1.5G. The sphere is far smaller than the wavelength, and a value for a range is a mean over photon energy. The dip is the lowest clear local minimum from 390 to 750 nm, and its place is only rough.", "r²SCAN puts the filled d bands of Cu too high, so any transitions from them begin too low, in a true metal by some tenths of an eV.", "The lowest plasmon is taken as the first energy at which ε₁ rises through zero with an ε₂ under 2, or under 5 if that zero is sharp. The strongest peak of energy loss can lie far higher. Over 8 eV ε₁ often grazes zero, so the plasmon can be many eV wide, and another zero could have counted. Its energy hasn't been tested against measurement."], "caution": "The crystal's structure or ground state is in some doubt; see the notes after the results.", "values": {"unscreened_plasma_energy_of_free_electrons_eV": 8.85, "lowest_plasmon_eV": 9.86, "interband_onset_eV": null, "reflectance_percent": {"450 nm": 50, "550 nm": 60, "633 nm": 87, "650 nm": 89}, "permittivity_at_633_nm": {"ε1": -12, "ε2": 3.2}, "dip_in_reflectance": {"wavelength_nm": 500, "reflectance_percent": 46}, "interband_ε2": {"0.5 eV": 22, "0.75 eV": 6.3, "1 eV": 3.2, "1.25 eV": 2.1, "1.5 eV": 1.7, "2 eV": 2.5, "3 eV": 10, "5 eV": 4.7}, "plasmonic_quality_−ε1/ε2_at_633_nm": 3.6, "colour_CIELAB": {"L*": 83, "a*": 16, "b*": 13, "C*": 21}, "sunlight_absorbed_by_an_opaque_piece_percent": 19, "daylight_through_a_10_nm_film_percent": 52, "absorption_of_a_small_sphere_in_water_um2_per_um3": {"400 to 700 nm": 26, "700 to 1350 nm": 0.8}, "mean_interband_ε2_from_800_to_2500_nm": 5.0}, "structure": {"cell": {"a": 3.725}, "sites": [["Mg", "1a", 0, 0, 0], ["Cu", "3c", 0, 0.5, 0.5]], "relaxed_in": "r²SCAN", "starting_structure": "a calculated one from the Open Quantum Materials Database"}, "ground_state": {"method": "r²SCAN", "program": "dft", "energy_above_hull_meV_per_atom": 71, "magnetic_order": "none"}, "notes_on_the_results": {"notes": ["With the transitions between bands, the lowest plasmon lies at 9.86 eV, where the mean ε₁ rises through zero and ε₂, with the free electrons' part, is 1.3.", "Up to 8 eV, the mean ε₂ of the transitions between bands has a local peak of 11 at 3.2 eV. It is already over 1 at 0.3 eV, the lowest energy that is looked at, so no onset is given. A clear window, in which it stays under 1 just above the plasmon, is looked for only where the plasmon lies under 5 eV.", "Between 0.5 and 5 eV, a small sphere of it in water absorbs with its most prominent peak at 2.28 eV, where its cross-section for each volume is 42 μm² per μm³ and ε is −4.7 + 5.6i. By 5 eV that cross-section has risen further, to 112. The sphere's plasmon needs ε₁ near −3.5 and a small ε₂.", "The remaining notes are on the crystal's structure and ground state.", "Another structure of this formula, one built by analogy with a form of MgAu₃, in space group P6_3/mmc, lies 14 meV per atom below the crystal."]}, "run_times": {"this_property": ["r²SCAN single point with independent-particle optics (4 atoms, 1,024 k-points, 53 bands, k·p interpolation between the k-points): 41 s on 4 vCPUs (Intel Xeon)."]}}